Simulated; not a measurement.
{"formula": "Ga4Sb3As", "space_group": "I-42m", "property": "dielectric response", "method": {"name": "r²SCAN perturbation theory for the field, and r²SCAN+rVV10 finite displacements for the vibrations, at 0 K", "program": "dft", "known_error": "In our tests against measurements, in r²SCAN, electronic permittivities of main-group and closed-shell compounds were typically 4% too high (65 crystals), and static ones under 20 were 4% off (85, mostly measured at room temperature)."}, "notes": ["In our tests on crystals that have gaps under 1.5 eV and no Pb or Bi, the electronic permittivity was up to 40% off.", "The indices and the reflectance, at normal incidence, hold well below the gap and above the vibrations, and the polarisability is by Clausius and Mossotti's relation. A single permittivity is a mean over directions, and the single index and the reflectance follow from the mean electronic permittivity. The principal indices are listed lowest first, and the birefringence is their spread.", "Tensors have x along a and y in the plane of a and b, and a Born tensor is that of the atom at its site's listed position, with a row for each direction of the field. An element's sites are numbered in the structure's order.", "The listed frequencies are harmonic, at Γ and transverse, with each degenerate set given once. Stability away from Γ wasn't calculated.", "The static permittivity is for a cell that keeps its shape, so it leaves out any part from a piezoelectric strain.", "The values leave out spin–orbit coupling.", "The remaining notes are on the crystal's structure and ground state.", "Without spin–orbit coupling, a narrow gap in r²SCAN+rVV10 of a compound of Sb, Te, Hg or Tl can be too wide as well as too narrow.", "With spin–orbit coupling a gap in r²SCAN+rVV10 is usually too narrow, so it needn't be nearer the real one than the gap without."], "caution": "Some of these results are doubtful; see the notes after them.", "values": {"static_permittivity": 15.9, "electronic_permittivity": 14.5, "ionic_permittivity": 1.38, "refractive_index": 3.81, "principal_refractive_indices": [3.807, 3.807, 3.823], "birefringence": 0.015, "reflectance_below_the_gap": 0.342, "electronic_polarisability_Å3_per_formula_unit": 42.0, "static_permittivity_tensor": [[15.9, 0, 0], [0, 15.9, 0], [0, 0, 16.0]], "electronic_permittivity_tensor": [[14.5, 0, 0], [0, 14.5, 0], [0, 0, 14.6]], "born_charges_e": [{"site": "Ga", "mean": 1.83, "tensor": [[1.84, 0.06, -0.06], [0.06, 1.84, -0.06], [-0.04, -0.04, 1.81]]}, {"site": "Sb1", "mean": -1.57, "tensor": [[-1.78, 0, 0], [0, -1.78, 0], [0, 0, -1.14]]}, {"site": "Sb2", "mean": -1.68, "tensor": [[-1.58, -0.08, 0], [0.08, -1.58, 0], [0, 0, -1.88]]}, {"site": "As", "mean": -2.39, "tensor": [[-2.41, 0, 0], [0, -2.41, 0], [0, 0, -2.35]]}], "infrared_active_frequencies_cm-1": [61, 83, 90, 155, 175, 211, 215, 225, 246, 247], "permittivity_that_each_adds": [0.01, 0.01, 0.02, 0.0, 0.0, 0.03, 0.1, 0.26, 0.61, 0.33], "other_optical_frequencies_cm-1": [86, 184, 189, 216, 218], "highest_polar_longitudinal_frequency_cm-1": 255}, "measured": ["Measured on GaAs0.25Sb0.75 (alloy): electronic permittivity 12.1 (film, 77 K, spectral thermal emittance).", "Measured on GaAs0.25Sb0.75 (alloy): static permittivity 13.6 (film, 77 K, spectral thermal emittance)."], "structure": {"cell": {"a": 5.991, "c": 11.97}, "sites": [["Ga", "8i", 0.2371, 0.2371, 0.3794], ["Sb", "2a", 0, 0, 0], ["Sb", "4d", 0, 0.5, 0.25], ["As", "2b", 0, 0, 0.5]], "relaxed_in": "r²SCAN+rVV10", "starting_structure": "a calculated one from the Open Quantum Materials Database"}, "ground_state": {"method": "r²SCAN+rVV10", "program": "dft", "energy_above_hull_meV_per_atom": 15, "magnetic_order": "none"}, "notes_on_the_results": {"notes": ["The least direct gap is only 0.51 eV in r²SCAN, whose gaps are usually too narrow, so the electronic permittivity and the figures that follow from it may be too large. In our tests r²SCAN's ε∞ was 7% above measurement in GaAs, but 29% in Cu₂O, whose band edge has d states.", "Of the 1.38 that the ions add to the mean permittivity, 0.61 comes from the vibration at 246 cm⁻¹ (kinetic energy 48% Ga and 44% As), 0.33 from that at 247 cm⁻¹ (50% Ga and 44% As) and 0.26 from that at 225 cm⁻¹ (58% Ga and 38% Sb). The lowest vibration that adds 0.1 or more is at 215 cm⁻¹ (59% Ga and 33% Sb), and adds 0.10. The polar vibrations' mean frequency, weighted by what each adds and taken over inverse squares, is 238 cm⁻¹. That leaves out those under 211 cm⁻¹, which together add only 0.04.", "The lowest optical vibration's kinetic energy is 48% Sb and 45% Ga, and the highest one's 50% Ga and 44% As."]}, "run_times": {"this_property": ["r²SCAN+rVV10 finite-difference Γ-point phonons with their ground state (8 atoms, 200 k-points): 71 s on 16 vCPUs (Intel Xeon).", "r²SCAN DFPT permittivity and Born charges with their ground state (8 atoms, 200 k-points, further k-points of its own for the field's response): 71 s on 16 vCPUs (AMD EPYC).", "Together these used 38 vCPU-minutes."]}}